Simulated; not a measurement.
{"film": "amorphous In–Ga–Zn oxide (In:Ga:Zn = 5:1:6)", "defect": "an oxygen vacancy", "method": "Plane-wave PAW DFT in VASP 6.6.1, with the potentials In_d, Ga_d_GW, Zn, O and H, at 450 eV, in a periodic amorphous cell of about 72 metal atoms, made self-consistent at the one k-point (¼, ¼, ¼). Each run begins with a rough one in PBEsol, which in a charged cell gives a BRMIX warning, as it starts from neutral atoms. Every run is a single point at a structure that r²SCAN relaxed in our DFT code, in a cell that a learned potential had quenched. A defect's structure is a minimum from a search about one site. It needn't be the lowest there, nor its charge the stable one. The cell has one defect for about 100 O, and a uniform background cancels any charge. Its O are matched to the perfect film's by the least movement, which also names any vacant site, and a distance from the defect is from the nearest of that site and its H. The O K edge is the absorption of X-rays by one O's 1s electron, in the dipole approximation, as the mean of three polarisations. The cell is made self-consistent, without spin, with a whole 1s electron or half of one taken from that O and from the cell, in the meta-GGA r²SCAN or LAK. With that density held, the empty levels are found at four special k-points. A line's energy is its level, plus the cost in total energy of the whole hole in the same functional, plus one constant for each method, which puts crystalline ZnO's highest peak at 537.6 eV, the median of seven published spectra, which span 1.1 eV. Lines are Gaussians, 1 eV wide at half height, and there are no vibrations or excitations of a second electron. Everything is for 528 to 548 eV. The edge is where the cross-section first reaches 0.25 Mb, the mean energy is weighted by it, and a peak is a maximum that stands out by 3% of the highest. An initial-state shift is the depth of r²SCAN's 1s level with no hole, less the mean in the perfect cell. For that, the levels of the half of the atoms that lie furthest from the defect are aligned with the perfect cell's. The O is the hydroxyl's, or at a vacancy the one within 4 Å whose level the vacancy changes most, up or down. It's compared with the O at the same site of the perfect film. A film's spectrum would be the mean over all its O. The initial-state shifts aren't corrected for the charged defect's periodic images or background. In, Ga and Zn count as bonded to O within 2.65, 2.35 and 2.5 Å, and to H within 2.45, 2.2 and 2.25, and H to O within 1.3.", "film's_making": "The film is modelled by 7 cubic, periodic and stoichiometric cells of 162 atoms, with no surface and no hydrogen of their own. A learned potential cooled each from a melt, at 10 K/ps from 1,900 to 700 K, at no pressure. 1 more of this film's cells was dropped for beginning to crystallise. r²SCAN relaxed the cells to zero pressure, though a cube keeps a shear stress of about 1 GPa, and aged them: it put a vacancy (neutral, and +2) or a proton at each O, or a hydride beside each metal atom, relaxed, undid that and relaxed again, and kept any form that was over 0.04 eV lower with no O–O or metal–metal bond. A wider search can still find lower ones. A sputtered or ALD film isn't made so, and its structure may differ.", "known_errors": "At three sites in r²SCAN with a whole hole, a 3×3×3 mesh in place of the four k-points changed the cross-section by 1% on average, and moved the edge and peaks by at most 0.1 eV, though a faint peak can come or go. No larger cell was tried, and no second code has repeated a spectrum.", "lab_check": "Six measured peaks of crystalline β-Ga₂O₃, In₂O₃ and Mg(OH)₂ were compared with our nearest ones. On the scale that we had fixed beforehand, from the highest peaks of ZnO and MgO, r²SCAN's with a whole hole were 1.0 eV off on average, or 30% of the peaks' spacing, which misses our bar of 15%. That matched different peaks of MgO, so after seeing the spectra we set the scale here on ZnO alone. On it the miss is 0.5 eV (15%) with a whole hole in either functional, which is no fresh test. Half a hole does as well on the oxides, but gives no separate first peak in the hydroxide. The heights weren't checked, and we found no measured spectrum of a film like these or of a defect.", "series": "O K edges: oxygen vacancies in amorphous In–Ga–Zn oxide (In:Ga:Zn = 5:1:6)", "cell": {"name": "cell 2, site 133", "atoms_with_no_defect": "In30 Ga6 Zn36 O90", "side_Å": 12.76, "film's_density_g/cm³": 6.14}, "charge": "+2", "metals_about_the_vacant_site_in_the_perfect_film": "In2Zn2", "atoms_within_4_Å_of_the_defect_or_described_below,_by_their_numbers_in_this_cell,_xyz_in_Å": "the vacant site: 0.00 0.00 0.00; O 148: -1.96 0.53 -0.45; Zn 62: -0.79 0.40 -2.07; In 0: 2.29 0.11 -0.74; O 151: -0.61 -1.72 1.60; Zn 52: -0.33 -2.48 -0.23; O 133: -0.64 -1.59 -1.87; In 8: -1.70 0.21 1.94; O 126: 1.90 1.96 0.15; O 135: 1.14 0.93 -2.39; O 149: 0.26 0.57 2.84; Zn 45: 1.20 -1.21 2.42; O 147: 2.66 -0.91 1.09; Zn 71: 0.95 2.64 -1.44; Ga 33: -2.20 2.36 -0.27; Zn 38: 1.34 2.10 2.08; O 83: -1.05 2.78 -1.61; O 107: 2.43 -1.69 -1.86; O 102: -1.90 2.47 1.58; Zn 37: -3.71 -0.42 -0.43; O 116: 1.23 -3.57 0.05; O 140: -3.41 -0.90 1.41; Zn 47: 0.86 -2.16 -3.04; Zn 43: 2.97 -2.66 0.04", "O": "atom 148", "is": "the most changed O within 4 Å", "neighbours_(and_how_many_O_each_metal_has)": "Ga at 1.86 Å (4 O), Zn at 1.99 Å (4 O), Zn at 2.00 Å (5 O), In at 2.42 Å (6 O)", "from_the_defect_Å": 2.08, "in_the_perfect_film": "Ga at 1.82 Å (4 O), Zn at 1.90 Å (4 O), Zn at 1.95 Å (5 O)", "moved_from_there_Å": 1.11, "initial-state_shift_in_r²SCAN_eV": 0.41, "of_which_the_change_from_the_perfect_film_eV": 0.91, "absorption_in_the_perfect_film": {"cross-section_in_Mb_at_every_0.5_eV_from_528_eV": {"r²SCAN, whole hole": "0.00 0.00 0.00 0.00 0.01 0.03 0.08 0.16 0.23 0.34 0.53 0.76 0.92 0.98 0.94 0.75 0.60 0.66 0.78 0.76 0.76 0.82 0.77 0.67 0.59 0.56 0.55 0.53 0.48 0.42 0.43 0.43 0.39 0.35 0.34 0.35 0.35 0.34 0.32 0.31 0.32", "r²SCAN, half a hole": "0.00 0.00 0.00 0.01 0.03 0.06 0.11 0.16 0.23 0.34 0.47 0.67 0.87 0.94 0.91 0.83 0.75 0.80 0.82 0.83 0.94 0.99 0.92 0.82 0.75 0.71 0.72 0.70 0.61 0.58 0.57 0.52 0.46 0.43 0.43 0.43 0.41 0.37 0.34 0.34 0.40", "LAK, whole hole": "0.00 0.00 0.00 0.00 0.01 0.03 0.09 0.16 0.24 0.38 0.57 0.75 0.88 0.93 0.90 0.72 0.59 0.66 0.77 0.73 0.74 0.79 0.73 0.64 0.56 0.53 0.53 0.51 0.46 0.40 0.41 0.41 0.37 0.33 0.33 0.35 0.35 0.34 0.32 0.30 0.32"}, "peaks_in_eV_(and_Mb)": {"r²SCAN, whole hole": "534.5 (0.98), 537.1 (0.79), 538.5 (0.82)", "r²SCAN, half a hole": "534.5 (0.94), 538.4 (0.99)", "LAK, whole hole": "534.6 (0.93), 537.1 (0.77), 538.4 (0.79)"}, "edge_eV": {"r²SCAN, whole hole": 532.13, "r²SCAN, half a hole": 532.12, "LAK, whole hole": 532.06}, "mean_energy_eV": {"r²SCAN, whole hole": 538.71, "r²SCAN, half a hole": 539.01, "LAK, whole hole": 538.67}}, "absorption_with_the_defect": {"cross-section_in_Mb_at_every_0.5_eV_from_528_eV": {"r²SCAN, whole hole": "0.00 0.00 0.00 0.00 0.00 0.00 0.02 0.07 0.18 0.42 0.72 0.86 0.97 1.11 1.11 1.00 0.84 0.70 0.67 0.73 0.71 0.55 0.48 0.52 0.51 0.45 0.42 0.41 0.44 0.45 0.45 0.48 0.50 0.46 0.42 0.43 0.43 0.44 0.47 0.49 0.48", "r²SCAN, half a hole": "0.00 0.00 0.00 0.00 0.00 0.02 0.05 0.11 0.23 0.41 0.60 0.73 0.88 1.08 1.21 1.22 1.06 0.87 0.80 0.88 0.86 0.71 0.67 0.67 0.62 0.56 0.51 0.52 0.54 0.53 0.54 0.58 0.57 0.53 0.53 0.51 0.49 0.52 0.55 0.55 0.52", "LAK, whole hole": "0.00 0.00 0.00 0.00 0.00 0.01 0.03 0.09 0.23 0.51 0.77 0.84 0.96 1.07 1.05 0.94 0.80 0.68 0.64 0.68 0.65 0.50 0.45 0.50 0.49 0.44 0.40 0.39 0.42 0.44 0.44 0.47 0.48 0.45 0.41 0.42 0.43 0.44 0.46 0.48 0.47"}, "peaks_in_eV_(and_Mb)": {"r²SCAN, whole hole": "534.7 (1.13), 537.7 (0.74), 539.7 (0.53), 543.9 (0.50)", "r²SCAN, half a hole": "535.3 (1.23), 537.7 (0.90), 543.7 (0.58)", "LAK, whole hole": "534.6 (1.08), 537.7 (0.69), 539.7 (0.51), 543.9 (0.49)"}, "edge_eV": {"r²SCAN, whole hole": 532.19, "r²SCAN, half a hole": 532.08, "LAK, whole hole": 532.05}, "mean_energy_eV": {"r²SCAN, whole hole": 538.88, "r²SCAN, half a hole": 539.11, "LAK, whole hole": 538.83}}, "change_from_the_perfect_film_eV": {"edge": {"r²SCAN, whole hole": 0.06, "r²SCAN, half a hole": -0.04, "LAK, whole hole": -0.01}, "mean energy": {"r²SCAN, whole hole": 0.17, "r²SCAN, half a hole": 0.1, "LAK, whole hole": 0.17}}, "run_times": ["r²SCAN ground state, with core levels and field gradients, in VASP, 2 runs (161 to 162 atoms): 555 to 599 s each on 16 vCPUs (AMD EPYC).", "r²SCAN single point with a core hole, and its absorption at that density, in VASP, 2 runs (161 to 162 atoms): 1,413 to 2,171 s each on 16 vCPUs (AMD EPYC).", "r²SCAN single point with half a core hole, and its absorption at that density, in VASP, 2 runs (161 to 162 atoms): 1,814 to 1,951 s each on 16 vCPUs (AMD EPYC).", "LAK single point with a core hole, and its absorption at that density, in VASP, 2 runs (161 to 162 atoms): 2,066 to 2,582 s each on 16 vCPUs (AMD EPYC).", "LAK ground state, with core levels and field gradients, in VASP, 2 runs (161 to 162 atoms): 936 to 1,034 s each on 16 vCPUs (AMD EPYC, Intel Xeon)."]}